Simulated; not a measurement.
{"formula": "PdRhF6", "space_group": "R-3", "property": "Bader charges", "method": {"name": "r²SCAN, with Bader's analysis of the density", "program": "our DFT code", "known_error": "In our tests on over 100 crystals, our DFT code's and VASP's mean charges of an element differed by 0.01 e in the median, and by about 0.3 e at most, in perchlorates, where our DFT code's match a calculation with all the electrons."}, "notes": ["A Bader charge is not an oxidation state: in a salt it's usually smaller, and in an alloy it also counts how the atoms share the space.", "Our own script averages the atoms' charges, and gives any maximum of the density on a bond between two like atoms of a non-metal or metalloid to those atoms.", "The remaining notes are on the crystal's structure and ground state.", "r²SCAN can choose the wrong magnetic order, or give one to a crystal that really has none."], "caution": "The crystal's structure or ground state is in some doubt; see the notes after the results.", "values": {"mean_charges_e": {"Pd": 1.57, "Rh": 1.82, "F": -0.57}, "mean_basin_volumes_Å3": {"Pd": 12.7, "Rh": 11.2, "F": 12.3}}, "structure": {"cell": {"a": 4.931, "c": 13.945}, "sites": [["Pd", "3a", 0, 0, 0], ["Rh", "3b", 0, 0, 0.5], ["F", "18f", 0.0118, 0.341, 0.2477]], "relaxed_in": "r²SCAN", "starting_structure": "a calculated one from the Open Quantum Materials Database"}, "ground_state": {"method": "r²SCAN", "program": "our DFT code", "energy_above_hull_meV_per_atom": 14, "magnetic_order": "antiferromagnetic"}, "notes_on_the_results": {"notes": ["The remaining notes are on the crystal's structure and ground state.", "In its magnetic order, a distortion strains the crystal by up to 2.8% and shifts atoms by up to 0.05 Å, which is averaged out in the structure that is given.", "Without a U, the gap in r²SCAN of a compound with moments on an open d shell can be several times too narrow."]}, "run_times": {"this_property": ["Our DFT code, r²SCAN single point with Bader charges (16 atoms, 512 k-points, spin-polarised): 2.1 min on 16 vCPUs (AMD EPYC)."]}}